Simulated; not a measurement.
{"formula": "Fr3MoCl6", "space_group": "P-31c", "property": "orbital make-up of the electronic states", "method": {"name": "r²SCAN+U+rVV10 (U = 2.7 eV on Mo), with Löwdin's projections of the states", "program": "our DFT code", "known_error": "In our tests on eleven compounds of Cr to Ni, VASP's U, which acts on other orbitals than our DFT code's, gave the d states 1 to 9 points more of the valence edge, in one made the lowest empty state another band's, and moved the d states' centre up by up to 0.4 eV and the anion's p down by up to 0.6 in the five where those were compared, while another choice of orbitals often changes a share by 10 to 60% of itself."}, "notes": ["Our DFT code projects the states on free atoms' orbitals, made orthogonal by Löwdin's method, and our own script averages over energy, so counts and shares are approximate.", "A shell's centre is the mean energy of the middle 80% of its filled states, over all its element's atoms, and its marks are the means around their 10% and 90% points. Its count includes its share of the bonds, so a formally empty shell has one too.", "Energies are from the valence-band top, and states are counted down to −17 eV. A shell may have gaps between its marks, so its centre is a mean and needn't be a level. Weight in a distant band can pull a mark far out, and the centre too.", "The U lowers the filled states of the shell that it acts on and raises the empty ones, so these figures depend on its size.", "The shares of the highest filled and the lowest empty state are means over any states that are degenerate with them. Those within 0.3 eV can differ, since a flatter band nearby can outweigh that state.", "The rest of the states lies in shells that aren't named, such as most elements' outer s, or in no orbital, as between the atoms. Most metals' empty p shells aren't projected on, so their neighbours' counts and shares take in part of that weight.", "The values leave out spin–orbit coupling.", "The remaining notes are on the crystal's structure and ground state.", "Nearly all the compounds of Fr from which the hull is built are copies of like elements' compounds, so a missing competing phase is likelier than usual.", "r²SCAN+U+rVV10 can choose the wrong magnetic order, or give one to a crystal that really has none."], "caution": "The crystal's structure or ground state is in some doubt; see the notes after the results.", "values": {"filled_shells": {"Mo 4d": {"electrons_per_atom": 4.5, "centre_eV": -2.28, "lower_mark_eV": null, "upper_mark_eV": 0.0}, "Cl 3p": {"electrons_per_atom": 5.6, "centre_eV": -1.84, "lower_mark_eV": -3.3, "upper_mark_eV": -0.9}}, "shares_within_0.3_eV_of_the_valence_band_top_percent": {"Cl 3p": 49, "Mo 4d": 47, "the rest": 4}, "shares_within_0.3_eV_of_the_conduction_band_bottom_percent": {"Mo 4d": 59, "Cl 3p": 27, "the rest": 14}, "shares_of_the_highest_filled_state_percent": {"Cl 3p": 51, "Mo 4d": 46, "the rest": 3}, "shares_of_the_lowest_empty_state_percent": {"Mo 4d": 55, "Cl 3p": 24, "the rest": 21}, "other_spins_edge_below_the_valence_band_top_eV": 0.87, "other_spins_edge_above_the_conduction_band_bottom_eV": 0.38, "top_and_bottom_have_opposite_spins": false}, "structure": {"cell": {"a": 8.418, "c": 13.401}, "sites": [["Fr", "2a", 0, 0, 0.25], ["Fr", "4f", "1/3", "2/3", 0.5723], ["Mo", "2c", "1/3", "2/3", 0.25], ["Cl", "12i", 0.0967, 0.4218, 0.1426]], "relaxed_in": "r²SCAN+U+rVV10 (U = 2.7 eV on Mo)", "starting_structure": "a guess, made by putting other elements into another crystal's structure, with its cell estimated from like compounds, by learned potentials and a fit to DFT's volumes"}, "ground_state": {"method": "r²SCAN+U+rVV10", "program": "our DFT code", "energy_above_hull_meV_per_atom": 63, "magnetic_order": "ferromagnetic", "kind_of_order_is_decided_in_this_method": false}, "notes_on_the_results": {"notes": ["Part of Mo 4d lies far down, among the s bands, which pull its lower mark down to −5.6 eV, so that isn't given as a value.", "The remaining notes are on the crystal's structure and ground state.", "The magnetic order is undecided, since the lowest states are too close to rank with confidence. The spins lie 8.3 Å or more apart and hardly couple, so they would be paramagnetic at all but the lowest temperatures.", "The gap depends on the order: in r²SCAN+U+rVV10 and on the same k-points, another state, with opposed spins and no net moment, has a gap that is 0.06 eV wider.", "The gap in r²SCAN+U+rVV10 may be too narrow, but a U on Mo or W can also open a gap in a crystal that is really a metal."]}, "run_times": {"this_property": ["Our DFT code, r²SCAN+U+rVV10 single point with density of states (20 atoms, 48 k-points, 320-point k-mesh for the density of states, spin-polarised): 3.5 min on 16 vCPUs (Intel Xeon)."]}}